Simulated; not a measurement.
{"formula": "AcFeO3", "space_group": "Imma", "property": "magnetocrystalline anisotropy and orbital moments", "method": {"name": "r²SCAN with spin–orbit coupling, in the projected form, by second variation, without the spins' canting", "program": "dft", "known_error": "On insulators with first-row d³ or high-spin d⁵ ions in our tests, it missed the measured anisotropy by up to 0.35 meV per magnetic atom. On eight of those in the DFT code, second variation missed by up to 0.13 meV, which was half of that crystal's measured value, and gave the wrong sign for one with a tiny anisotropy. r²SCAN has no unique form for spins that can tilt. On 60 random magnets with small cells, in the DFT code but with older PAW data and coarser k-meshes, the spin–orbit part in its multicollinear form, which we trust less, differed from the projected form's by a median of 21%, and had the other sign for 6."}, "notes": ["Spin–orbit coupling is added to the collinear state by second variation. In r²SCAN the spin moments within atomic spheres are Fe ±3.80 μB. This calculation leaves out the U, so its moments and gap differ from the ground state's. Without spin–orbit coupling, and on a rough k-mesh, the gap is about 1.7 eV.", "With so heavy an element, second variation can be a third off a self-consistent result.", "The anisotropy is for 0 K, and includes the dipolar energy. We haven't tested the orbital moments against measurements.", "The remaining notes are on the crystal's structure and ground state.", "In our tests on oxides, the gap in r²SCAN with a U missed measured ones by 0.5 eV on average, and was about as often too wide as too narrow.", "r²SCAN+U can choose the wrong magnetic order, or give one to a crystal that really has none."], "caution": "Some of these results are doubtful; see the notes after them.", "structure": {"cell": {"a": 5.627, "b": 7.953, "c": 5.674}, "sites": [["Fe", "4a", 0, 0, 0], ["Ac", "4e", 0, 0.25, 0.4974], ["O", "4e", 0, 0.25, 0.9463], ["O", "8g", 0.25, 0.0284, 0.25]], "relaxed_in": "r²SCAN+U (U = 2.5 eV on Fe)", "starting_structure": "a calculated one from the Open Quantum Materials Database"}, "values": {"anisotropy_constant_MJ_per_m3": 0.084, "anisotropy_energy_meV_per_magnetic_atom": 0.033, "easy_axis": "c", "hard_axis": "a", "direction_is_clear_of_the_known_error": false, "orbital_moments_μB": {"spins along c": {"Fe": 0.021}, "spins along b": {"Fe": 0.021}}}, "ground_state": {"method": "r²SCAN+U", "program": "dft", "energy_above_hull_meV_per_atom": 0, "magnetic_order": "antiferromagnetic"}, "notes_on_the_results": {"notes": ["In the calculated order, spins are opposed in all of the Fe–Fe pairs at 3.98 Å and in all at 4.00 Å. The real crystal's pattern can be another.", "The easiest direction comes out as c. Spins along b cost 0.0332 meV per magnetic atom more, and along a, the hardest, 0.0686. The barrier between the first two is K = 0.084 MJ/m³. K is less than semilocal functionals usually miss by in an insulator, so which direction is easier isn't settled.", "In meV per magnetic atom, the energy along b less that along c is made of +0.0329 from spin–orbit coupling in second variation and +0.0003 from the dipolar fields between the atoms (without a sample's shape). Half the change in each element's spin–orbit energy is Fe +0.0166, Ac +0.0152, O −0.0008. That splits what two elements cause together equally between them, and would add up to the first part if second order were exact.", "Orbital moments are means over a site's atoms, projected on orthogonalised (Löwdin) atomic orbitals, in second variation, and positive where parallel to the atom's spin.", "The dipolar part is summed over the spin density of the run without spin–orbit coupling. It leaves out each atom's field on itself, taking an atom to be all the points that lie nearest to it. With touching spheres as the atoms, it would be −0.0002 meV per magnetic atom, in place of +0.0003.", "In its projected form, r²SCAN sees the spin density only along the direction that is being tested, so a tilt of the spins away from that direction has no exchange field. Symmetry lets the spins cant when they lie along some of these directions. The projected form leaves out the energy of that canting, which can exceed the whole anisotropy, and reverse its sign. Second variation in the multicollinear form, which includes canting but can also give an ion a false anisotropy, above all one of spin ½, would make the whole energy along b less that along c +0.046 meV per magnetic atom, in place of +0.033.", "The finest k-mesh has 256 points, with a smearing of 0.05 eV. The directions are compared by their free energies at that smearing. The PAW data and the cutoff, of 594 eV, are the defaults of the DFT code.", "The remaining notes are on the crystal's structure and ground state.", "The crystal's relaxation began in space group Pnma with 20 atoms in the primitive cell, and ended within 0.03 Å of the higher symmetry of space group Imma."]}, "run_times": {"this_property": ["r²SCAN single point (20 atoms, 32 k-points, spin-polarised): 41 s on 4 vCPUs (Intel Xeon).", "NumPy and SciPy, dipolar sum over the spin density: 27 s on 4 vCPUs (Intel Xeon).", "r²SCAN single point with force-theorem magnetic anisotropy, continued from the converged state, 3 runs (20 atoms, 32 k-points, spin-polarised): from 2.3 min to 7.7 min (256-point k-mesh for the non-self-consistent bands) on 4 vCPUs (Intel Xeon), summing to 17 min.", "Together these used 71 vCPU-minutes."]}}